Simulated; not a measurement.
{"formula": "MgV2Cl6", "space_group": "C2/m", "property": "effective masses", "method": {"name": "r²SCAN+U+rVV10 without spin–orbit coupling or phonons, as the bare bands' conductivity masses, averaged over each edge's carriers at 300 K", "program": "The DFT code and BoltzTraP2 26.3.1"}, "notes": ["A carrier's mass is the harmonic mean over directions.", "The distance to the next band is the least at one k-point, among the states within 0.1 eV of the edge.", "The masses are averaged over magnetic domains.", "The moments are held in their order, which a real crystal may have lost at 300 K. Another order, even of nearly the same energy, can halve or double a heavy mass.", "Values are capped at 50 mₑ. A heavier mass is only rough, and the interpolation's noise can make it far too light.", "These masses can depend strongly on the U, and with the same U two codes differed by a quarter in one of our tests. Real carriers in such a crystal may hop as small polarons, which are left out.", "The remaining notes are on the crystal's structure and ground state.", "In our tests on five chlorides and bromides, the gap in r²SCAN with a U was up to 1.5 eV too narrow.", "r²SCAN+U+rVV10 can choose the wrong magnetic order, or give one to a crystal that really has none."], "caution": "Some of these results are doubtful; see the notes after them.", "values": {"electron_mass_mₑ": 4.2, "electron_masses_by_direction_mₑ": {"along b": 2.2, "at 5° from a": 4.4, "at 5° from the normal to the ab plane": 30}, "electron_mass_within_layers_mₑ": 3.7, "electron_density_of_states_mass_mₑ": 6.9, "effective_density_of_conduction_states_at_300_K_per_cm3": 4.6e+20, "distance_to_the_next_conduction_band_of_its_spin_eV": 0.02, "hole_mass_mₑ": 13, "hole_masses_by_direction_mₑ": {"along b": 7.3, "at 3° from a": 14, "at 3° from the normal to the ab plane": "over 50"}, "hole_mass_within_layers_mₑ": 12, "hole_density_of_states_mass_mₑ": 9.0, "effective_density_of_valence_states_at_300_K_per_cm3": 6.8e+20, "distance_to_the_next_valence_band_of_its_spin_eV": 0.0}, "structure": {"cell": {"a": 13.212, "b": 3.586, "c": 8.519, "beta": 104.42}, "sites": [["Mg", "2a", 0, 0, 0], ["V", "4i", 0.3331, 0, 0.666], ["Cl", "4i", 0.0319, 0, 0.3017], ["Cl", "4i", 0.3019, 0, 0.3652], ["Cl", "4i", 0.3654, 0, 0.9676]], "relaxed_in": "r²SCAN+U+rVV10 (U = 1 eV on V)", "starting_structure": "a calculated one from the Alexandria database"}, "ground_state": {"method": "r²SCAN+U+rVV10", "program": "dft", "energy_above_hull_meV_per_atom": 0, "magnetic_order": "antiferromagnetic"}, "notes_on_the_results": {"notes": ["Holes: 7.26 mₑ along b, 13.8 at 3° from a and 53 at 3° from the normal to the ab plane, with a harmonic mean of 13.1. Within the layers the mass runs from 7.26 mₑ along b to 30.2 at 25° from [101], with a harmonic mean of 11.7. Their density-of-states mass, with all bands and valleys, is 9.01 mₑ. At the edge's own wavevector, the next band of its spin lies 0.09 eV lower. Among the states within 0.1 eV of the edge, that vertical distance falls to zero.", "The magnetic cell is twice as large as the crystal's primitive cell. That folds the bands, so the next band can be the same one, brought from another wavevector.", "The remaining notes are on the crystal's structure and ground state.", "In its magnetic order, a distortion strains the crystal by up to 0.4% and shifts atoms by up to 0.02 Å, which is averaged out in the structure that is given."], "on_the_method": {"known_error": "We have no test on magnets or on bands as narrow as its electrons' and holes', whose masses depend strongly on the functional and the U, and whose real carriers often hop as small polarons."}}, "run_times": {"this_property": ["r²SCAN+U+rVV10 single point with band energies, 6 runs (18 atoms, 120 k-points, spin-polarised): from 27 s (bands at 1 k-point) to 66 s (bands at 320 k-points) on 16 vCPUs, summing to 4.9 min.", "BoltzTraP2, band interpolation and Boltzmann transport (18 atoms, 20 bands, 475 irreducible k-points): 10 s on 4 vCPUs (Intel Xeon).", "Together these used 80 vCPU-minutes."]}}